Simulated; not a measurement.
{"formula": "Sr2HoRuO6", "space_group": "P2_1/c", "property": "surface energy and band edges", "of": {"face": "(1 0 -1)", "termination": "O, with O at 0.19 Å and O at 0.93 Å beneath it as cut"}, "method": {"name": "r²SCAN on a slab, with HSE06 for the band edges that are marked so", "program": "our DFT code", "known_error": "Magnets with a gap are untested, and on ten faces of other crystals ionisation energies were on average 0.8 eV too low in r²SCAN and 0.4 eV off in HSE06, and up to 1.7 and 1.1 too low."}, "notes": ["The slab was started in the crystal's magnetic order, and no other was tried at the face.", "The band edges are the crystal's own, and leave out the face's states in the gap.", "The moments are sizes, for each element's outermost atoms, however deep those lie. Each is within a sphere whose radius is about 0.4 of its atom's shortest bond, so a change in that bond at the face changes the value by that alone.", "The cut breaks 12.7 Sr–O (2.53 to 2.78 Å), 4.2 Ho–O (2.21 Å) and 4.2 Ru–O (1.96 Å) bonds per nm², besides 4.2 Sr–O (3.26 Å) contacts, for the two new faces together.", "The slab's atoms weren't shaken in DFT, so any distortion that orders the orbitals at the face may have been missed. In our tests with a U on six faces whose ions have a choice of orbitals, shaking lowered two surface energies, by 12 and 23%.", "The band edges leave out the 4f levels of Ho, which may really lie in the gap and set the ionisation energy or the affinity.", "The slab is bare and stoichiometric. A learned potential (PET-OMat) chose its cut and starting positions, from which r²SCAN relaxed it, with its middle held. A reconstruction may have been missed.", "The remaining notes are on the crystal's structure and ground state.", "Ho is calculated as trivalent, with its 4f electrons held in the core, so their moment and levels are left out. Its PAW file is pslibrary's, regenerated with an added f projector that was set by agreement with VASP.", "r²SCAN can choose the wrong magnetic order, or give one to a crystal that really has none."], "caution": "The crystal's structure or ground state is in some doubt; see the notes after the results.", "values": {"surface_energy_J_per_m2": 1.36, "ionisation_energy_eV": 5.39, "electron_affinity_eV": 4.31, "ionisation_energy_hse06_eV": 6.38, "electron_affinity_hse06_eV": 4.01, "gap_at_face_eV": 0.92, "filled_surface_states_above_valence_top_eV": 0.16, "tensile_surface_stress_averaged_over_directions_N_per_m": 0.7, "outer_atoms_move_out_from_slab_middle_A": {"O": -0.34}, "moment_within_spheres_of_topmost_atoms_μB": {"Ru": 1.37}, "their_moment_within_spheres_in_the_crystal_μB": {"Ru": 1.6}}, "structure": {"cell": {"a": 5.757, "b": 5.79, "c": 9.953, "beta": 125.02}, "sites": [["Sr", "4e", 0.2579, 0.0323, 0.7508], ["Ho", "2a", 0, 0, 0], ["Ru", "2d", 0.5, 0, 0.5], ["O", "4e", 0.1955, 0.0161, 0.2659], ["O", "4e", 0.2687, 0.7015, 0.0366], ["O", "4e", 0.3392, 0.2303, 0.038]], "relaxed_in": "r²SCAN", "starting_structure": "a measured one from the Crystallography Open Database", "slab": {"atoms": 60, "thickness_A": 17.3, "surface_cell": {"a": 5.79, "b": 8.15, "gamma": 90.0}}}, "ground_state": {"method": "r²SCAN", "program": "our DFT code", "energy_above_hull_meV_per_atom": 0, "magnetic_order_without_4f_moments": "antiferromagnetic"}, "notes_on_the_results": {"notes": ["The remaining notes are on the crystal's structure and ground state.", "Without a U, the gap in r²SCAN of a compound with moments on an open d shell can be several times too narrow.", "The ground state leaves out spin–orbit coupling, which is strong on Ru, and can change or remove the moments, and with them the order and any gap."]}, "run_times": {"this_property": ["The learned potential PET-OMat, first guess at the structure, which DFT may not use (20 atoms): 8 s on 4 vCPUs (Intel Xeon).", "The learned potential PET-OMat, screening and relaxations of candidate slabs, 3 runs (at most 96 atoms): from 87 s (1 face) to 8.1 min (14 faces) on 16 vCPUs (AMD EPYC), summing to 12 min.", "Our DFT code, r²SCAN single point, 14 runs (spin-polarised): from 11 s (20 atoms, 48 k-points) to 4.4 min (60 atoms, 25 k-points, cell with vacuum) on 16 vCPUs, summing to 13 min.", "Our DFT code, r²SCAN relaxation in a fixed cell, 6 runs (spin-polarised, cell with vacuum): from 49 s (40 atoms, 6 k-points, 6 steps) to 2.2 min (60 atoms, 16 k-points, 7 steps) on 16 vCPUs (AMD EPYC), summing to 7.1 min.", "Our DFT code, r²SCAN single point with band energies, 4 runs (spin-polarised): from 15 s (20 atoms, 30 k-points, bands at 1 k-point) to 3.6 min (60 atoms, 25 k-points, bands at 38 k-points, cell with vacuum) on 16 vCPUs (AMD EPYC), summing to 10 min.", "Our DFT code, HSE06 single point with band energies (20 atoms, 30 k-points, bands at 4 k-points, spin-polarised): 6.0 min on 16 vCPUs (AMD EPYC).", "Our DFT code, HSE06 single point, 3 runs (40 atoms, spin-polarised, cell with vacuum): from 20 min (9 k-points) to 36 min (6 k-points) on 16 vCPUs (AMD EPYC), summing to 87 min.", "Together these used 36 vCPU-hours.", "These runs were for 3 cuts of its faces together."]}}